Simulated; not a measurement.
{"property": "core-level binding energies and their shifts (XPS)", "surface": "hydroxylated monoclinic ZrO₂(-111), with 4.5 bridging OH per nm²", "species": "H2O2 (hydrogen peroxide), adsorbed whole. 1 of its O is bonded to 1 Zr of the surface. It donates 2 hydrogen bonds. Within the slab 1 Zr–O bond opened.", "structure_from": "r²SCAN+rVV10 in our DFT code relaxed it, after a search with a learned potential. It's the lowest structure found in which the adsorbate stays whole, but the search also met a lower product of a reaction. In that functional it lies at -1.42 eV from the clean slab and the free adsorbate.", "series": ["Core levels after adsorption of oxidants on hydroxylated monoclinic ZrO₂(-111), with 4.5 bridging OH per nm², changing the oxidant", "Core levels after adsorption of H2O2 on hydroxylated crystalline oxides, changing the oxide", "Core levels after adsorption of H2O2 on monoclinic ZrO₂(-111), changing how the surface is ended"], "slab": "The slab was cut from the bulk crystal, with 3 trilayers, of which the lowest is held. Water was split on it, at places that were sought with the learned potential PET-MAD and ranked in r²SCAN+rVV10. Its back has the same ending, which is held too. Here its cell has 14 H, 80 O and 36 Zr in all, on 1.33 nm², which makes 0.75 of the added species per nm². Every OH bridges two Zr, whereas half of those on the like face of HfO₂ are terminal, so the two differ in their sites as well as their cation.", "definition": "A binding energy is the energy that takes one electron out of that atom's core shell, with the other electrons relaxed and the nuclei held, as in the main line of an X-ray photoelectron spectrum (XPS). It counts from the clean face's vacuum level, with the substrate's own lines held where they are on the clean face, as spectra are aligned in practice. A measured spectrum counts from the sample's Fermi level, and so lies several eV lower, so it's the distances between the lines here, the substrate's included, that compare with one. A shift is this line less the other, so that a positive one is a higher binding energy. Its initial-state part is the change in the depth of the shell's Kohn–Sham level without a hole, and its final-state part is the rest, which is negative where the hole is better screened. Satellites, multiplets and vibrations are left out.", "method": "Plane-wave PAW DFT in VASP 6.6.1, in r²SCAN, HSE06 and PBEsol, all on that one structure, with a cutoff of 450 eV, real-space projectors, Gaussian smearing of 0.05 eV, the Γ point, and the Coulomb kernel cut off across the vacuum. The PAW files are H, O and Zr_sv. Each energy is the difference of two self-consistent total energies, with and without the hole (ΔSCF). The hole is spherical and has no spin, and the rest of the core is frozen. The runs have no spin. The electron leaves the slab. Our own classical correction turns the thin slab, with a hole in every cell, into a thick solid with one hole. It treats the hole as a charge in a layered dielectric (after Komsa and Pasquarello, Phys. Rev. Lett. 110, 095505, 2013), whose permittivity is the slab's own answer to a field in r²SCAN. With a hole the bands' fillings are held, with few or no empty bands, so VASP's warnings of too few bands and of their order are expected. The energy is minimised until a step gains under 3 meV, or for at most 16 steps (twice, if those still gain over 30), in PBEsol from the ground state's orbitals, and then in each other functional from the last one's. That aims at the state which grows out of the ground state, though where the hole pulls an empty level down, electrons can drift into it. Charges are Bader's, from critic2, and count the hole's own. They're only a rough guide to a shift, since a hole makes its atom's basin swell, and the border between two atoms of one element moves easily. So a species' gain of Bader electrons overstates what the hole draws from the slab, most of all where its atom is bonded to the surface. A bond here is a distance within about 0.4 Å of the sum of two covalent radii.", "scale": "The calculation gives only differences, so each functional is made to match one measured line of each element, which no shift depends on: O 1s at 539.9 eV in H2O gas (as given by Ozaki et al., 2016); Zr 3d5/2 at 178.8 eV from the Fermi level in zirconium (as given by the X-Ray Data Booklet), with HSE06 made to match r²SCAN on ZrCl4 gas instead. ", "known_errors": "Our lab check was on OH, water and small molecules on oxides, half of them on TiO₂. r²SCAN missed 14 measured shifts between two lines of one element in one sample by 0.30 eV on average, or 11% of their mean size (HSE06 by 0.31 eV and PBEsol by 0.29 eV), and by 1.1 at most, and had the right sign in 14 of the 14 of 0.2 eV or more. It missed 4 distances between lines of unlike elements by 0.34 eV on average, or 0.16% (HSE06 by 0.26 eV and PBEsol by 0.53 eV), and by 0.5 at most. That met our own marks. It had no case like this one, with such a species on this sort of substrate, so these values' errors may be larger. A transition metal's own line in a compound is less sure: r²SCAN missed 6 measured shifts of Ti, Cr, Fe and Co between gases by 0.45 eV on average, or 18% (HSE06 by 0.30 eV). The scale of Zr is set in a metallic crystal, and carries over to other materials less well. On such scales r²SCAN's binding energies of gases were off from measurements by -0.1 to +0.1 eV for Sn, -1.2 to -0.3 eV for Ti, -1.1 to -0.3 eV for Cr, +0.3 to +0.4 eV for Fe and +0.2 to +0.9 eV for Co (at most 0.3%), and no other element was tested. A distance between such a line and another element's has that error too, and shifts between like compounds should be surer. On the molecules by which we chose the PAW files, r²SCAN's shifts differed on average from those of all-electron PySCF, whose whole core relaxes, by 0.03 eV for O (2%; 8 molecules; 0.05 eV in the final-state part alone) and 0.05 eV for Zr (2%; 4 molecules; 0.05 eV in the final-state part alone). In tests on a few insulators and semiconductors, a line moved by 0.03 eV on average and 0.16 at most with the holes twice as far apart, at the same coverage (21 holes, in PBEsol); by 0.03 eV on average and 0.10 at most with a thicker slab (9 holes, in PBEsol); by 0.01 eV on average and 0.08 at most with a finer k-mesh (15 holes, in PBEsol); by 0.03 eV on average and 0.13 at most with a cutoff of 600 eV and exact projectors (9 holes, in r²SCAN). Between our thin slabs of one compound, the distance of the substrate's own lines from each other varies by up to about 0.4 eV (0.7 in SrTiO₃). No shift of a surface species from a free molecule was checked against measurements, and such a one also has the error of the face's vacuum level. The lines are for this coverage, and include the field of the species in the other cells. In three PBEsol tests outside metals, a quarter of the coverage moved a line by 0.14 to 0.37 eV, or 14 to 27% of the species' change to the vacuum level. A line also depends on its structure: bonds 0.02 Å shorter moved one molecule's Hf 4f by 0.22 eV.", "substrate": {"about": "Its own lines are of a hole on one atom near the clean slab's middle, which is only 5 Å under its outermost atoms, moved by their initial-state shifts to the mean of that element's atoms there.", "binding_energy_eV": {"Zr 3d5/2": {"r²SCAN": 186.1, "HSE06": 186.12, "PBEsol": 185.78}, "O 1s": {"r²SCAN": 534.66, "HSE06": 534.63, "PBEsol": 534.83}}, "standard_deviation_of_those_atoms'_levels_in_r²SCAN_eV": {"Zr": 0.05, "O": 0.22}, "electronic_permittivity_in_the_slab's_middle_in_r²SCAN": 4.9, "change_of_the_vacuum_level_from_the_clean_face's_in_r²SCAN_eV": 0.34}, "lines": [{"line": "O 1s", "atom": "O1", "which_is": "O in H2O2, bonded to H and O, and to Zr of the surface", "atoms_like_it_with_itself": 1, "bond_lengths_ang": {"H": [1.05], "O": [1.45], "surface Zr": [2.28]}, "hydrogen_bonds": ["donated to O, 1.44 Å from the H"], "height_over_the_clean_face's_outermost_heavy_atom_ang": 0.9, "doubt": "Its energy was slow to settle, probably as electrons drifted into a level that the hole pulls down. So every functional's value may include some or all of that transfer, and a measured line may be split, or lie higher. ", "binding_energy_eV": {"r²SCAN": 538.0, "HSE06": 538.09, "PBEsol": 538.04}, "shifts": [{"from": "the substrate's own line", "eV": {"r²SCAN": 3.34, "HSE06": 3.45, "PBEsol": 3.21}, "initial-state_part_in_r²SCAN_eV": 2.1, "final-state_part_in_r²SCAN_eV": 1.24}, {"from": "free H2O2's O bonded to H and O", "eV": {"r²SCAN": -2.88, "HSE06": -2.81, "PBEsol": -2.93}, "initial-state_part_in_r²SCAN_eV": -0.31, "final-state_part_in_r²SCAN_eV": -2.57}], "in_r²SCAN": {"bader_charge_without_and_with_the_hole_e": [-0.74, -0.43], "species'_gain_of_bader_electrons_with_the_hole": 0.3, "correction_for_the_hole's_images_already_included_eV": 2.49}}, {"line": "O 1s", "atom": "O2", "which_is": "O in H2O2, bonded to H and O", "atoms_like_it_with_itself": 1, "bond_lengths_ang": {"H": [0.99], "O": [1.45]}, "hydrogen_bonds": ["donated to O, 1.75 Å from the H"], "height_over_the_clean_face's_outermost_heavy_atom_ang": 1.6, "doubt": "Its energy was slow to settle, probably as electrons drifted into a level that the hole pulls down. So every functional's value may include some or all of that transfer, and a measured line may be split, or lie higher. ", "binding_energy_eV": {"r²SCAN": 537.79, "HSE06": 537.97, "PBEsol": 537.74}, "shifts": [{"from": "the substrate's own line", "eV": {"r²SCAN": 3.13, "HSE06": 3.33, "PBEsol": 2.91}, "initial-state_part_in_r²SCAN_eV": 1.76, "final-state_part_in_r²SCAN_eV": 1.37}, {"from": "free H2O2's O bonded to H and O", "eV": {"r²SCAN": -3.09, "HSE06": -2.93, "PBEsol": -3.23}, "initial-state_part_in_r²SCAN_eV": -0.65, "final-state_part_in_r²SCAN_eV": -2.44}], "in_r²SCAN": {"bader_charge_without_and_with_the_hole_e": [-0.64, -0.4], "species'_gain_of_bader_electrons_with_the_hole": 0.34, "correction_for_the_hole's_images_already_included_eV": 2.51}}, {"line": "Zr 3d5/2", "atom": "Zr3", "which_is": "surface Zr bonded to 6 O, and to O of the species", "atoms_like_it_with_itself": 1, "bond_lengths_ang": {"O": [2.04, 2.15, 2.18, 2.2, 2.21, 2.24], "species O": [2.28]}, "height_over_the_clean_face's_outermost_heavy_atom_ang": -1.3, "binding_energy_eV": {"r²SCAN": 186.42, "HSE06": 186.49, "PBEsol": 186.07}, "shifts": [{"from": "the substrate's own line", "eV": {"r²SCAN": 0.32, "HSE06": 0.36, "PBEsol": 0.29}, "initial-state_part_in_r²SCAN_eV": 0.22, "final-state_part_in_r²SCAN_eV": 0.1}], "in_r²SCAN": {"bader_charge_without_and_with_the_hole_e": [2.68, 2.72], "correction_for_the_hole's_images_already_included_eV": 2.22}}, {"line": "O 1s", "atom": "O4", "which_is": "surface O bonded to H and Zr", "atoms_like_it_with_itself": 1, "bond_lengths_ang": {"H": [0.96], "Zr": [2.1]}, "hydrogen_bonds": ["accepted from O, 1.44 Å from the H"], "height_over_the_clean_face's_outermost_heavy_atom_ang": 0.4, "binding_energy_eV": {"r²SCAN": 535.98, "HSE06": 535.93, "PBEsol": 536.03}, "shifts": [{"from": "the substrate's own line", "eV": {"r²SCAN": 1.32, "HSE06": 1.3, "PBEsol": 1.2}, "initial-state_part_in_r²SCAN_eV": 0.1, "final-state_part_in_r²SCAN_eV": 1.22}], "in_r²SCAN": {"bader_charge_without_and_with_the_hole_e": [-1.28, -0.78], "correction_for_the_hole's_images_already_included_eV": 2.42}}], "agreement_of_the_functionals": {"shifts_whose_sign_they_agree_on": 6, "shifts_whose_sign_they_disagree_on": 0, "their_mean_span": "0.21 eV, or 9% of the shifts' mean size"}, "clean_face's_top_atoms'_binding_energies_in_r²SCAN_eV": ["O bonded to H and 2 Zr, 0.0 Å deep: 535.68", "O bonded to H and 2 Zr, 0.3 Å deep: 536.22", "Zr bonded to 7 O, 1.2 Å deep: 186.55", "O bonded to 3 Zr, 1.2 Å deep: 534.07", "Zr bonded to 6 O, 1.7 Å deep: 185.88", "O bonded to 4 Zr, 2.6 Å deep: 534.58", "Zr bonded to 7 O, 2.0 Å deep: 186.24", "O bonded to 3 Zr, 1.8 Å deep: 534.34", "O bonded to 3 Zr, 2.8 Å deep: 534.17"], "structure": {"about": "In Å, with z along the outward normal. The atoms with lines are numbered, and the rest of the species and the slab's nearest atoms follow.", "cell_ang": [[11.97, 0.0, 0.0], [-4.981, 11.115, 0.0], [0.0, 0.0, 22.0]], "atoms": ["O1 0.00 0.00 0.00", "O2 -0.32 1.21 0.74", "Zr3 0.73 0.26 -2.14", "O4 -2.21 -1.03 -0.46", "H -0.93 -0.48 -0.07", "H -0.48 1.81 -0.02", "H -2.95 -0.63 0.00", "O -0.40 2.15 -1.73", "O 1.76 -0.51 -3.72", "Zr -2.30 -1.29 -2.54", "O 2.13 1.88 -2.08", "O -1.06 0.33 -3.39", "O 2.44 -0.78 -1.22", "O -0.22 -1.73 -2.01", "H 2.82 -0.40 -0.43", "O -4.28 -1.88 -2.23", "O -3.45 0.55 -2.56", "H -2.84 3.58 -0.56", "H -3.45 -3.80 -0.62", "O -3.34 2.99 -1.13", "Zr -2.21 2.16 -2.85", "Zr 0.89 3.66 -2.52", "Zr 3.51 -1.56 -2.90", "O -1.92 -3.26 -3.22"]}, "run_times": ["the ground state of a slab in VASP, in PBEsol and then r²SCAN and then HSE06, with its answer to a field (130 atoms): 2,595 s on 16 vCPUs (Intel Xeon).", "a core hole of a slab in VASP, in PBEsol and then r²SCAN and then HSE06, 4 runs (130 atoms): 1,548 to 1,966 s each on 16 vCPUs (AMD EPYC, Intel Xeon)."]}